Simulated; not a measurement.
{"formula": "Sr3CrAs3", "space_group": "Cmce", "property": "relaxed structure and formation energy", "method": {"name": "r²SCAN+rVV10", "program": "dft"}, "notes": ["A learned potential took the relaxation's first steps, and DFT finished it. No distortion of lower symmetry was looked for, except any that an order of spins or orbitals brings, so the crystal may be unstable against one.", "The hull is built from a list of measured and predicted phases of these elements, in the same method. Most of those were relaxed by a learned potential and then loosely by DFT, which in a few left the potential's cell as it was.", "In our tests the cohesive energies of 22 transition metals missed by 0.4 eV per atom on average, and a compound carries its elements' errors in proportion.", "A label such as Sr1 counts that element's sites, in the structure's order.", "Our list of phases has no other structure of this formula, so none was compared.", "r²SCAN puts the magnetic metals Cr, Fe and Co too low in energy beside many of their compounds, so one that has been made can seem unstable, most of all where that element is among its competing phases. In our tests, the formation energies of CoSb, Co₂P, Zr₂Co, HfCo₂, FeGe, FeSi and Cr₃Si lay about 0.1 to 0.2 eV per atom above measured ones, but those of Pt's alloys with Cr or Fe (CrPt₃, FePt, FePt₃ and Fe₃Pt) lay about as far below.", "r²SCAN+rVV10 can choose the wrong magnetic order, or give one to a crystal that really has none."], "caution": "Some of these results are doubtful; see the notes after them.", "structure": {"cell": {"a": 19.186, "b": 6.554, "c": 12.666}, "sites": [["Sr", "8f", 0, 0.1693, 0.1557], ["Sr", "16g", 0.1773, 0.1889, 0.869], ["Cr", "8d", 0.4192, 0, 0], ["As", "8f", 0, 0.2144, 0.4001], ["As", "16g", 0.158, 0.1976, 0.6187]], "relaxed_in": "r²SCAN+rVV10", "before_relaxation": {"source": "a calculated one from the Alexandria database", "space_group": "Cmce", "cell": {"a": 19.316, "b": 6.607, "c": 12.762}, "sites": [["Sr", "8f", 0, 0.1706, 0.1559], ["Sr", "16g", 0.1772, 0.1894, 0.8691], ["Cr", "8d", 0.4198, 0, 0], ["As", "8f", 0, 0.2156, 0.4014], ["As", "16g", 0.1575, 0.1953, 0.618]]}}, "values": {"formation_energy_eV_per_atom": -1.099, "energy_above_hull_meV_per_atom": 28, "cohesive_energy_eV_per_atom": 3.78, "band_gap_eV": 0.2, "gap_is_direct": false, "least_direct_gap_eV": 0.35, "density_g_per_cm3": 4.5, "volume_Å3_per_atom": 28.44, "magnetic_order": "ferromagnetic", "kind_of_order_is_decided_in_this_method": true, "net_moment_μB_per_formula_unit": 3.0, "dimensions_of_bonding": 3, "is_polar": false, "nearest_neighbours_Å": {"Cr–As": 2.45, "Sr–As": 3.06}, "neighbours": {"Sr1": "5 As at 3.06 to 3.33 Å and 2 Cr at 3.31 Å [1 more As at 3.64 Å]", "Sr2": "6 As at 3.16 to 3.48 Å and 1 Cr at 3.22 Å [SrAs₆ octahedron, uneven bonds, angles 73 to 100°]", "Cr": "4 As (2 at 2.45 and 2 at 2.48 Å) [CrAs₄ tetrahedron, angles 101 to 113°]", "As1": "2 Cr at 2.45 Å (79° apart) and 5 Sr at 3.06 to 3.48 Å", "As2": "1 Cr at 2.48 Å and 6 Sr at 3.16 to 3.36 Å"}, "shortest_distances_of_other_pairs_Å": {"Cr–Cr": 3.1}, "lowest_mixture_of_other_formulas": [{"formula": "Sr5As4", "space_group": "Cmce", "share_of_atoms": 0.643, "formation_energy_eV_per_atom": -1.361, "structure_is_by_analogy": true}, {"formula": "SrCr2As2", "space_group": "I4/mmm", "share_of_atoms": 0.357, "formation_energy_eV_per_atom": -0.706, "structure_is_from": "the Materials Project"}], "energy_above_that_mixture_meV_per_atom": 28}, "notes_on_the_results": {"notes": ["Through its 5 As, Sr1 shares edges with 7 Sr and 2 Cr, and corners with 8 Sr (Sr–As–Sr 82 to 172°) and 4 Cr. Through its 6 As, Sr2 shares a face with 1 Cr, edges with 11 Sr, and corners with 7 Sr (Sr–As–Sr 112 to 166°) and 4 Cr. Through its 4 As, Cr shares faces with 2 Sr, edges with 2 Sr and 1 Cr, and corners with 12 Sr.", "The formation energy is relative to fcc Sr (ferromagnetic in r²SCAN+rVV10, unlike the real metal; the moments lower that metal by about 8 meV per Sr atom), antiferromagnetic bcc Cr and grey As.", "The band gap is indirect, from the zone-boundary point k = (1, 0, 0) to the zone-boundary point k = (0.5, 0.5, 0.5). Both edges of the gap belong to the majority spin. The least direct gap within one spin lies at the zone-boundary point k = (0.5, 0.5, 0.5). Here k is in the reciprocal axes of the conventional cell.", "Calculated moments can open a gap as narrow as this crystal's in one that is really a metal, as r²SCAN's do in TaSe₂, though a real gap may also be wider."], "on_the_method": {"known_error": "On compounds with a large volume per atom in our tests, it missed measured formation enthalpies by 0.06 eV per atom and volumes by 1.7% on average. Its competing phases and elements may have used any of our builds. Put on one zero, their energies agreed within 0.13 meV per atom in nine of ten, but about one magnetic run in fifty ended in another state."}}, "run_times": {"relaxation_and_ground_state": ["The learned potential PET-OMat, first guess at the structure, which DFT may not use (28 atoms): 12 s on 4 vCPUs (AMD EPYC).", "r²SCAN+rVV10 single point, 20 runs (spin-polarised): from 11 s (28 atoms, 16 k-points, light settings) to 2.5 min (56 atoms, 24 k-points) on 16 vCPUs, summing to 14 min.", "r²SCAN+rVV10 single point (28 atoms, 16 k-points, light settings): 37 s on 4 vCPUs (Intel Xeon).", "r²SCAN+rVV10 relaxation (28 atoms, 45 k-points, spin-polarised, 5 steps): 70 s on 16 vCPUs (Intel Xeon).", "r²SCAN+rVV10 single point with band energies, 2 runs (28 atoms, 48 k-points, spin-polarised): 2.1 min (bands at 49 k-points) and 2.1 min (bands at 19 k-points) on 16 vCPUs (Intel Xeon).", "Together these used 5.1 vCPU-hours."]}}